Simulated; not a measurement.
{"formula": "BaZnSiO4", "space_group": "P6_3", "property": "vacancy", "of": {"defect": "O vacancy", "charge": 0}, "method": {"name": "r²SCAN supercell, relaxed in a fixed cell", "program": "dft", "known_error": "In 25 pure metals the vacancy's energy was 0.3 eV from the measured one on average and up to 1.1 eV off, and O's in twelve oxides 0.8 eV and up to 1.9; no alloy or metallic compound was checked, and of magnetic compounds only two oxides, whose O vacancies were 0.3 and 0.9 eV too high."}, "notes": ["Only the neutral defect was calculated, though in a crystal with a gap a charged one may cost less.", "An element's sites are numbered in the order in which the structure lists them.", "The remaining notes are on the crystal's structure and ground state.", "The gap in r²SCAN is typically 20 to 30% too narrow, by our tests."], "caution": "Some of these results are doubtful; see the notes after them.", "values": {"formation_energy_with_its_atom_put_in_its_element_eV": null, "element_as": null, "change_of_net_moment_muB": null}, "structure": {"cell": {"a": 9.097, "c": 8.727}, "sites": [["Ba", "2a", 0, 0, 0], ["Ba", "2b", "1/3", "2/3", 0.0291], ["Ba", "2b", "1/3", "2/3", 0.5301], ["Zn", "6c", 0.0107, 0.3299, 0.2171], ["Si", "6c", 0.0119, 0.3399, 0.8185], ["O", "6c", 0.0657, 0.3486, 0.9979], ["O", "6c", 0.0882, 0.2344, 0.7297], ["O", "6c", 0.0957, 0.5349, 0.757], ["O", "6c", 0.1945, 0.7616, 0.3009]], "relaxed_in": "r²SCAN", "starting_structure": "a calculated one from the Materials Project"}, "ground_state": {"method": "r²SCAN", "program": "dft", "energy_above_hull_meV_per_atom": 10, "magnetic_order": "none"}, "notes_on_the_results": {"notes": ["Its energy isn't settled. Of the 94 atoms over 5.1 Å away, it moves 2 by more than the 0.5 Å that is allowed. The largest such move is O's 0.79 Å, so the supercell may be too small for it, or the crystal unstable. In a supercell of 126 atoms that repeats every 12.6 Å, the calculation gave 4.97 eV for the vacancy on O1, against O₂ molecules. A lone vacancy's energy in this crystal may be very different, so nothing here counts as a value. A learned potential (PET-OMat) gave DFT its first guess."]}, "run_times": {"this_property": ["The learned potential PET-OMat, relaxations of a supercell with a vacancy (125 atoms, 4 defect positions): 8.7 min on 16 vCPUs (AMD EPYC).", "r²SCAN relaxation in a fixed cell, 9 runs (4 k-points): from 91 s (125 atoms, 8 steps) to 2.7 min (125 atoms, 12 steps) on 16 vCPUs (Intel Xeon), summing to 19 min.", "r²SCAN single point, 25 runs: from 42 s (125 atoms, 4 k-points) to 2.2 min (125 atoms, 4 k-points, spin-polarised) on 16 vCPUs, summing to 38 min.", "r²SCAN single point, 2 runs (42 atoms): 28 s (12 k-points) and 46 s (3×3×3 k-mesh) on 4 vCPUs (Intel Xeon).", "Together these used 17 vCPU-hours.", "Its runs, timed or not, include those on the perfect crystal, but not any shared ones behind its element's energy."]}}